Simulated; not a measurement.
{"reaction": "BiBr3 + NH3 → BiBr2(NH2) + HBr", "what": "Exchange of Br in bismuth tribromide with NH3, in the gas", "ligands": {"NH2": "amido"}, "about": "Each species is calculated as one uncharged molecule in vacuum, in its lowest form found, whatever its form in a real solid, liquid or vapour. Molecules are chosen to fill series, and some have never been made.", "series": ["Exchange of Br in MBr3 with NH3, in the gas", "Exchange of X in BiX3 with NH3, in the gas"], "method": {"program": "The DFT code, in Gaussian basis sets, with all electrons and scalar relativity (X2C).", "structures": "Shapes, conformers and spins were searched with the learned potential OrbMol-v2. The lowest few of each spin were then relaxed in PBE0-D3(BJ), which also gave the harmonic vibrations. That used x2c-TZVPPall on C and H, and the energies' basis on other atoms.", "energies": "Single points on those structures, each with a search for lower electronic states, in x2c-TZVPPall (quadruple zeta from K on) with added diffuse functions, and with no counterpoise correction. Open shells are unrestricted, and so is a singlet where that lowers it. Each species has the spin that is lowest in ωB97M-V, which is the main method. ωB97M(2) is a double hybrid.", "CCSD(T)": "On restricted Hartree–Fock orbitals, in x2c-TZVPPall, plus MP2's change on going to x2c-QZVPPall with added diffuse functions. Hf to Hg instead have cc-pwCVTZ-PP and cc-pwCVQZ-PP, with core potentials. The valence is correlated, with any shells just under it, and the rest is frozen. It isn't extrapolated to a complete basis.", "thermal_terms": "An ideal gas at 1 bar, of rigid rotors with PBE0-D3(BJ)'s unscaled harmonic vibrations. The entropy of modes under about 100 cm⁻¹ is damped by Grimme's formula. Only one conformer counts, so entropies and free energies of floppy molecules are rough. All the methods share these terms, and the spin–orbit shift.", "charges_and_bond_orders": "Intrinsic charges and spin populations come from the DFT code's own form of intrinsic atomic orbitals, and bond orders are Wiberg–Mayer indices in similar orbitals.", "spin_orbit_coupling": "Its shift is that of self-consistent two-component PBE0, in a triple-zeta basis with spin–orbit core potentials on heavy atoms. A light degenerate radical has its first-order lowering instead, and a free F, Cl or Br atom has its hydride's shift plus that lowering (an atom's from the DFT code's built-in PBE atom)."}, "check_against_measurements": "This reaction counts as unchecked, as the check had too few cases like it. On 30 measured exchange enthalpies (nearly all the mean, per ligand, of replacing all of a centre's halides, methyls or hydrides with HF or water), ωB97M-V is off by a mean of 5 kJ/mol (11%), and passes the marks that were set beforehand.", "check_of_the_search": "Of 139 random reactions that were searched again, with 2.5 times the effort and other random starts, 0 of 263 species and 2 of 32 saddles came out over 4 kJ/mol lower. The largest fall in a barrier was 41 kJ/mol (13%). The reaction enthalpies moved by a mean of 0.1 kJ/mol (0.04%). That leaves out 1 whose repeat hadn't ended.", "products_less_reactants": {"enthalpy_at_298_K_kJ_per_mol": {"ωB97M-V": 99.4, "PBE0-D3(BJ)": 105.8, "r²SCAN-D4": 103.0, "ωB97M(2)": 100.5, "CCSD(T)": 97.8}, "agreement": "The 5 values agree on its sign. They span 8 kJ/mol, or 8% of ωB97M-V's.", "its_parts_kJ_per_mol": {"ωB97M-V electronic energy": 108.5, "spin–orbit shift": 2.1, "PBE0-D3(BJ) zero-point energy": -11.0, "heating to 298 K": -0.1}, "PBE0-D3(BJ)_entropy_at_298_K_J_per_mol_K": 15, "ωB97M-V_Gibbs_energy_at_1_bar_kJ_per_mol": {"298 K": 95, "500 K": 91, "700 K": 87}, "D3(BJ)_dispersion's_part_of_PBE0's_value_kJ_per_mol": 0.6}, "barrier": {"path": "One step, in the reactant's spin, in which one molecule of the co-reactant binds to the centre, and passes a hydrogen to the leaving ligand's donor atom. No other mechanism was searched, and one may be faster. Any complex of the two reactants isn't calculated here. Where a Lewis acid meets a base such as NH3 or H2O, the barrier from their complex can be higher by 100 kJ/mol or more.", "no_result": "In 48 tries the learned potential OrbMol-v2 found no saddle point that joins these reactants and products. That doesn't show that there is none."}, "species": [{"species": "BiBr3", "name": "bismuth tribromide", "formula": "BiBr3", "spin": "singlet", "starts_relaxed": {"by the learned potential": 16, "by DFT, until clearly higher": 3}, "in_PBE0-D3(BJ)": {"bonds_to_the_centre": [{"ligand": "Br", "count": 3, "distances_Å": {"Bi–Br": 2.577}, "bond_order": 0.9, "relaxed_force_constant_N_per_m": 168, "ligand's_intrinsic_charge_e": -0.32}], "angles_degrees": {"Br–Bi–Br": [99]}, "centre's_charge_e": {"intrinsic": 0.95, "Bader": 1.35}, "dipole_moment_D": 3.21, "highest_filled_level_eV": -8.25, "orbital_gap_eV": 5.63, "zero_point_energy_kJ_per_mol": 5.3, "entropy_at_298_K_J_per_mol_K": 376, "strongest_harmonic_infrared_bands_[cm⁻¹,km/mol]": [[220, 74], [231, 7]], "atoms_Å": "Bi 0.000 0.000 0.000; Br 2.095 -1.353 -0.648; Br 1.102 2.309 0.314; Br -0.169 -0.700 2.474"}}, {"species": "NH3", "name": "ammonia", "formula": "H3N", "smiles": "N", "spin": "singlet"}, {"species": "BiBr2(NH2)", "name": "amidodibromobismuth", "formula": "H2BiBr2N", "spin": "singlet", "starts_relaxed": {"by the learned potential": 24, "by DFT, until clearly higher": 3}, "in_PBE0-D3(BJ)": {"bonds_to_the_centre": [{"ligand": "Br", "count": 2, "distances_Å": {"Bi–Br": 2.599}, "bond_order": 0.86, "relaxed_force_constant_N_per_m": 122, "ligand's_intrinsic_charge_e": -0.36}, {"ligand": "NH2", "count": 1, "distances_Å": {"Bi–N": 2.109}, "bond_order": 0.93, "relaxed_force_constant_N_per_m": 232, "ligand's_intrinsic_charge_e": -0.32}], "angles_degrees": {"Br–Bi–Br": [102], "Br–Bi–N": [96, 97]}, "centre's_charge_e": {"intrinsic": 1.05, "Bader": 1.42}, "dipole_moment_D": 2.4, "highest_filled_level_eV": -7.83, "orbital_gap_eV": 5.68, "zero_point_energy_kJ_per_mol": 69.0, "entropy_at_298_K_J_per_mol_K": 385, "strongest_harmonic_infrared_bands_[cm⁻¹,km/mol]": [[219, 65], [531, 120], [660, 62], [1544, 23], [3517, 22]], "atoms_Å": "Bi 0.000 0.000 0.000; Br -1.452 -2.141 0.247; Br -1.595 1.594 -1.304; N -0.396 0.744 1.933; H -0.866 1.642 1.887; H -1.002 0.109 2.441"}}, {"species": "HBr", "name": "hydrogen bromide", "formula": "HBr", "smiles": "Br", "spin": "singlet"}], "run_times": ["search over shapes, conformers and spins, with the learned potential OrbMol-v2, 4 runs (2 to 6 atoms): 10 to 47 s each on 4 vCPUs (AMD EPYC).", "PBE0-D3(BJ) relaxations and vibrations, in the DFT code, 4 runs (2 to 6 atoms): 6 to 1,008 s each on 4 vCPUs (AMD EPYC).", "single points in four functionals, with PBE0's charges and bond orders, in the DFT code, 4 runs (2 to 6 atoms): 10 to 137 s each on 4 vCPUs (AMD EPYC).", "PBE0 single points without and with spin–orbit coupling, in the DFT code, 4 runs (2 to 6 atoms): 3 to 12 s each on 4 vCPUs (AMD EPYC).", "CCSD(T) in a triple-zeta basis, and MP2 in a quadruple-zeta one, in the DFT code, 2 runs (4 to 6 atoms): 33 to 43 s each on 16 vCPUs (AMD EPYC).", "CCSD(T) in a triple-zeta basis, and MP2 in a quadruple-zeta one, in the DFT code, 2 runs (2 to 4 atoms): 3 s each on 4 vCPUs (AMD EPYC).", "search for the saddle point, with the learned potential OrbMol-v2 (8 atoms): 315 s on 4 vCPUs (AMD EPYC)."]}